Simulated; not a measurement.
{"formula": "Pd3CuZn", "space_group": "Cmcm", "property": "electric field gradients and quadrupole couplings", "method": {"name": "r²SCAN", "program": "our DFT code", "known_error": "In our tests on 74 crystals, 83 quadrupole couplings of various elements lay typically 10% from the measured ones, and within 25% four times in five, though small ones can be far off."}, "notes": ["The gradients are for atoms at rest. Vzz is the tensor's principal value of largest size. A coupling is the size of eQVzz/h, for the isotope's tabulated quadrupole moment Q (Stone, IAEA, INDC(NDS)-0833, 2021). A site's number counts its element's sites in the structure's order."], "caution": "Some of these results are doubtful; see the notes after them.", "values": {"sites": {"Pd1": {"Vzz_1e21_V_per_m2": -1.34, "asymmetry": 0.47, "isotope": "105Pd", "quadrupole_coupling_size_MHz": 21.4, "highest_NQR_line_MHz": 6.16}, "Pd2": {"Vzz_1e21_V_per_m2": 2.34, "asymmetry": 0.04, "isotope": "105Pd", "quadrupole_coupling_size_MHz": 37.3, "highest_NQR_line_MHz": 11.2}, "Pd3": {"Vzz_1e21_V_per_m2": -1.38, "asymmetry": 0.33, "isotope": "105Pd", "quadrupole_coupling_size_MHz": 22.1, "highest_NQR_line_MHz": 6.49}, "Cu": {"Vzz_1e21_V_per_m2": -0.75, "asymmetry": 0.14, "Vzz_axis": "along b", "isotope": "63Cu", "quadrupole_coupling_size_MHz": 4.01, "highest_NQR_line_MHz": 2.01}, "Zn": {"Vzz_1e21_V_per_m2": -0.29, "asymmetry": 0.6, "isotope": "67Zn", "quadrupole_coupling_size_MHz": 0.863, "highest_NQR_line_MHz": 0.244}}}, "structure": {"cell": {"a": 4.109, "b": 16.375, "c": 4.113}, "sites": [["Pd", "4c", 0, 0.0579, 0.25], ["Pd", "4c", 0, 0.2499, 0.25], ["Pd", "4c", 0, 0.4423, 0.25], ["Cu", "4c", 0, 0.6522, 0.25], ["Zn", "4c", 0, 0.8476, 0.25]], "relaxed_in": "r²SCAN", "starting_structure": "a calculated one from the Alexandria database"}, "ground_state": {"method": "r²SCAN", "program": "our DFT code", "energy_above_hull_meV_per_atom": 5, "magnetic_order": "none"}, "notes_on_the_results": {"notes": ["By Löwdin's projections, Cu's d orbitals hold 9.79 electrons, and dxy + dx²−y² − (dxz + dyz)/2 − dz² is −0.01, with z along the axis of Vzz. These counts move charge from anions to cations, so they compare only between sites with like neighbours, and to about 0.03 electron. A positive imbalance makes Vzz more positive, but uneven p orbitals, which aren't counted, often outweigh it.", "The gradient at Pd1, Pd2 and Pd3 is what is left of large parts that cancel. In our repeats of gradients over 0.3 × 10²¹ V/m² that passed our other checks, our DFT code's and VASP's sizes differed by over a quarter at 3 of 36 sites of Pd and 12 of 55 of Pt.", "At Pd1, Pd2, Pd3 and Zn, a coarser mesh of k-points may change the gradient by up to a quarter, or by 0.04 × 10²¹ V/m² where it is small."]}, "run_times": {"this_property": ["Our DFT code, r²SCAN single point with electric field gradients, 2 runs (10 atoms): 22 s (1,440 k-points) and 38 s (2,940 k-points) on 16 vCPUs (AMD EPYC).", "Our DFT code, r²SCAN single point (10 atoms, 630 k-points): 45 s on 4 vCPUs (AMD EPYC).", "Together these used 19 vCPU-minutes."]}}